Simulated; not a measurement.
{"formula": "LaNiIrSnP", "space_group": "P4/nmm", "property": "electric field gradients and quadrupole couplings", "method": {"name": "r²SCAN", "program": "our DFT code", "known_error": "These runs use's own PAW data, which differ from the ground state's."}, "notes": ["The gradients are for atoms at rest. Vzz is the tensor's principal value of largest size. A coupling is the size of eQVzz/h, for the isotope's tabulated quadrupole moment Q (Stone, IAEA, INDC(NDS)-0833, 2021).", "Spin–orbit coupling is left out, which can move the gradients at and beside Ir and Sn. In our tests it moved some heavy elements' by next to nothing, and Bi's in Bi₂Se₃ by over half."], "caution": "Some of these results are doubtful; see the notes after them.", "values": {"sites": {"La": {"Vzz_1e21_V_per_m2": 3.0, "asymmetry": 0.0, "isotope": "139La", "quadrupole_coupling_size_MHz": 15.0, "highest_NQR_line_MHz": 3.2}, "Ni": {"Vzz_1e21_V_per_m2": -1.64, "asymmetry": 0.0, "isotope": "61Ni", "quadrupole_coupling_size_MHz": 6.42, "highest_NQR_line_MHz": 3.21}, "Ir": {"Vzz_1e21_V_per_m2": -16.5, "asymmetry": 0.0, "Vzz_axis": "along c", "isotope": "191Ir", "quadrupole_coupling_size_MHz": 326, "highest_NQR_line_MHz": 163}, "Sn": {"Vzz_1e21_V_per_m2": -17.0, "asymmetry": 0.0}, "P": {"Vzz_1e21_V_per_m2": -2.41, "asymmetry": 0.0}}}, "structure": {"origin_choice": 2, "cell": {"a": 4.134, "c": 10.506}, "sites": [["La", "2c", 0.25, 0.25, 0.2362], ["Ni", "2c", 0.25, 0.25, 0.6589], ["Ir", "2a", 0.75, 0.25, 0], ["Sn", "2b", 0.75, 0.25, 0.5], ["P", "2c", 0.25, 0.25, 0.8694]], "relaxed_in": "r²SCAN", "starting_structure": "a calculated one from the Open Quantum Materials Database"}, "ground_state": {"method": "r²SCAN", "program": "our DFT code", "energy_above_hull_meV_per_atom": 39, "magnetic_order": "none"}, "notes_on_the_results": {"notes": ["By Löwdin's projections in our DFT code, Ir's d orbitals hold 8.02 electrons, and dxy + dx²−y² − (dxz + dyz)/2 − dz² is −0.15, with z along the axis of Vzz. These counts move charge from anions to cations, so they compare only between sites with like neighbours, and to about 0.03 electron. A positive imbalance makes Vzz more positive, but uneven p orbitals, which aren't counted, often outweigh it.", "The gradient at Ir is less sure than the known error says.", "The gradient at Ni is less sure than the known error says. In our repeats of gradients over 0.3 × 10²¹ V/m² that passed our other checks, our DFT code's and VASP's sizes differed by over a quarter at 17 of 48 sites of Ni, against 4% of the sites of most other elements.", "At La, Ni, Sn and P, a coarser mesh of k-points may change the gradient by up to a quarter, or by 0.04 × 10²¹ V/m² where it is small."]}, "run_times": {"this_property": ["Our DFT code, r²SCAN single point with electric field gradients (10 atoms, 2,250 k-points): 89 s on 4 vCPUs (Intel Xeon).", "Our DFT code, r²SCAN single point with electric field gradients on a coarser k-mesh as a check (10 atoms, 1,014 k-points): 36 s on 4 vCPUs (Intel Xeon).", "Our DFT code, r²SCAN single point (10 atoms, 486 k-points): 25 s on 4 vCPUs (AMD EPYC).", "Together these used 10 vCPU-minutes."]}}